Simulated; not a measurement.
{"material": "amorphous Hf₀.₈Sc₀.₂O₁.₉ on 4H-SiC", "family": "amorphous insulators on GaN and silicon carbide", "design": {"channel": "4H-SiC", "host": "Hf", "guest": "Sc", "share": 0.2, "nitrogen": 0}, "what": "one periodic stack of amorphous Hf₀.₈Sc₀.₂O₁.₉ and 4H-SiC(0001), with two interfaces", "formula": "Hf24Sc6C120H24O69Si120", "method": "Quenched from the melt with the learned potential PET-MAD, and partly relaxed in r²SCAN with the channel's inner planes held. The barriers use this stack's line-up, HSE06 edges for the channel, and dielectric-dependent PBE0 edges for the vibrating glass. The channel is two mirrored halves, whose backs are capped with hydrogen and face each other across a gap.", "check_against_measurements": {"summary": "Barriers for holes were compared with 18 photoemission values from three groups, mostly of simple oxides on GaN. A change of insulator within one group's values was 0.63 eV off, against 1.03 eV for predicting no change, but among the metal oxides alone it was hardly better than predicting no change. Barriers for electrons failed the same check (1.6 eV off, no better than no change), and oxynitrides, the interface's own dipole and the other properties are unchecked.", "properties": {"barrier for holes": {"bar": "missed, with an error in a change of 0.63 eV, where 0.5 was allowed and predicting no change gives 1.03", "least_change_taken_as_resolved": "0.65 eV"}}, "failed": {"barrier for electrons": "an error in a change of 1.63 eV, against a bar of 0.50 and 1.60 for predicting no change"}}, "known_limit": "Against 12 measured cases on GaN and SiC, ten of this method's conduction edges were within about 0.8 eV, as often high as low. MgO's was about 3 eV too low, and that of an oxide of Al and Ti 1.5 eV too high. So a change in the barrier for electrons between insulators was no better than predicting none.", "caveats": ["By our own rule, a cell is partly crystallised if its cations' strongest Bragg peak is over half a perfect crystal's. Glassy ones have 0.15 to 0.4 of it, and some lie between.", "The hybrid's gaps of these glasses can miss those of real films by about 2 eV either way. Silica's is 9.9 eV against a measured 8.9 (Afanas'ev and Stesmans, 2000), and MgO's barriers on GaN are 2.3 eV for holes and 0.1 for electrons, against a measured 1.2 and 2.8 (Supardan and colleagues, 2019)."], "against_photoemission": "This very pair wasn't compared. In the check's HfO₂ on 4H-SiC, the insulator's conduction edge over the channel's valence edge is 0.23 eV above one group's measured value, and the barrier for holes is 0.57 eV above one group's measured value. This design may miss by another amount.", "quench_ps": 13.8, "partly_crystallised": false, "strongest_bragg_peak_of_the_cations": 0.477, "barriers_ev": {"electrons": 1.109, "holes": 1.985}, "r2scan_gap_at_one_k_point_ev": 2.001, "largest_force_left_ev_angstrom": 0.069, "structure_from_learned_potential": {"lattice_angstrom": [[9.228, 5.328, 0.0], [-9.228, 5.328, 0.0], [0.0, 0.0, 43.292]], "sites_fractional": [["Si", 0.0026, 0.5058, 0.6323], ["Si", 0.1703, 0.8411, 0.6342], ["Si", 0.005, 0.0065, 0.6331], ["Si", 0.1712, 0.3386, 0.633], ["Si", 0.3344, 0.6708, 0.6346], ["Si", 0.3353, 0.1737, 0.6331], ["Si", 0.4997, 0.5035, 0.6342], ["Si", 0.6695, 0.8406, 0.6328], ["Si", 0.5005, 0.0024, 0.6326], ["Si", 0.6706, 0.3385, 0.633], ["Si", 0.8336, 0.6705, 0.6328], ["Si", 0.8386, 0.1743, 0.6331], ["C", 0.1693, 0.6733, 0.6192], ["C", 0.3356, 0.0058, 0.6187], ["C", 0.1686, 0.1711, 0.6181], ["C", 0.3363, 0.5054, 0.619], ["C", 0.5012, 0.8363, 0.6185], ["C", 0.503, 0.3387, 0.6191], ["C", 0.6662, 0.6706, 0.6192], ["C", 0.8376, 0.0065, 0.6189], ["C", 0.6692, 0.1702, 0.6191], ["C", 0.8351, 0.5048, 0.6181], ["C", 0.0018, 0.8373, 0.6192], ["C", 0.0035, 0.3381, 0.6186], ["Si", 0.1673, 0.6681, 0.5753], ["Si", 0.3335, 0.0008, 0.575], ["Si", 0.1668, 0.1672, 0.5748], ["Si", 0.3341, 0.5012, 0.5752], ["Si", 0.4998, 0.8333, 0.575], ["Si", 0.5004, 0.3344, 0.5752], ["Si", 0.6659, 0.6669, 0.5752], ["Si", 0.8343, 0.0014, 0.575], ["Si", 0.667, 0.1672, 0.5751], ["Si", 0.8336, 0.501, 0.5747], ["Si", 0.0005, 0.8338, 0.5752], ["Si", 0.0005, 0.3338, 0.5749], ["C", 0.1667, 0.5, 0.5604], ["C", 0.3333, 0.8333, 0.5604], ["C", 0.1667, 1.0, 0.5604], ["C", 0.3333, 0.3333, 0.5604], ["C", 0.5, 0.6667, 0.5604], ["C", 0.5, 0.1667, 0.5604], ["C", 0.6667, 0.5, 0.5604], ["C", 0.8333, 0.8333, 0.5604], ["C", 0.6667, 1.0, 0.5604], ["C", 0.8333, 0.3333, 0.5604], ["C", 0.0, 0.6667, 0.5604], ["C", 0.0, 0.1667, 0.5604], ["Si", 0.1667, 0.5, 0.5167], ["Si", 0.3333, 0.8333, 0.5167], ["Si", 0.1667, 1.0, 0.5167], ["Si", 0.3333, 0.3333, 0.5167], ["Si", 0.5, 0.6667, 0.5167], ["Si", 0.5, 0.1667, 0.5167], ["Si", 0.6667, 0.5, 0.5167], ["Si", 0.8333, 0.8333, 0.5167], ["Si", 0.6667, 1.0, 0.5167], ["Si", 0.8333, 0.3333, 0.5167], ["Si", 0.0, 0.6667, 0.5167], ["Si", 0.0, 0.1667, 0.5167], ["C", 0.1667, 0.6667, 0.5021], ["C", 0.3333, 0.0, 0.5021], ["C", 0.1667, 0.1667, 0.5021], ["C", 0.3333, 0.5, 0.5021], ["C", 0.5, 0.8333, 0.5021], ["C", 0.5, 0.3333, 0.5021], ["C", 0.6667, 0.6667, 0.5021], ["C", 0.8333, 0.0, 0.5021], ["C", 0.6667, 0.1667, 0.5021], ["C", 0.8333, 0.5, 0.5021], ["C", 0.0, 0.8333, 0.5021], ["C", 0.0, 0.3333, 0.5021], ["Si", 0.1667, 0.6667, 0.4585], ["Si", 0.3333, 0.0, 0.4585], ["Si", 0.1667, 0.1667, 0.4585], ["Si", 0.3333, 0.5, 0.4585], ["Si", 0.5, 0.8333, 0.4585], ["Si", 0.5, 0.3333, 0.4585], ["Si", 0.6667, 0.6667, 0.4585], ["Si", 0.8333, 0.0, 0.4585], ["Si", 0.6667, 0.1667, 0.4585], ["Si", 0.8333, 0.5, 0.4585], ["Si", 0.0, 0.8333, 0.4585], ["Si", 0.0, 0.3333, 0.4585], ["C", 1.0, 0.5, 0.4441], ["C", 0.1667, 0.8333, 0.4441], ["C", 0.0, 0.0, 0.4441], ["C", 0.1667, 0.3333, 0.4441], ["C", 0.3333, 0.6667, 0.4441], ["C", 0.3333, 0.1667, 0.4441], ["C", 0.5, 0.5, 0.4441], ["C", 0.6667, 0.8333, 0.4441], ["C", 0.5, 1.0, 0.4441], ["C", 0.6667, 0.3333, 0.4441], ["C", 0.8333, 0.6667, 0.4441], ["C", 0.8333, 0.1667, 0.4441], ["Si", 1.0, 0.5, 0.4004], ["Si", 0.1667, 0.8333, 0.4004], ["Si", 0.0, 0.0, 0.4004], ["Si", 0.1667, 0.3333, 0.4004], ["Si", 0.3333, 0.6667, 0.4004], ["Si", 0.3333, 0.1667, 0.4004], ["Si", 0.5, 0.5, 0.4004], ["Si", 0.6667, 0.8333, 0.4004], ["Si", 0.5, 1.0, 0.4004], ["Si", 0.6667, 0.3333, 0.4004], ["Si", 0.8333, 0.6667, 0.4004], ["Si", 0.8333, 0.1667, 0.4004], ["C", 0.1667, 0.6667, 0.3858], ["C", 0.3333, 0.0, 0.3858], ["C", 0.1667, 0.1667, 0.3858], ["C", 0.3333, 0.5, 0.3858], ["C", 0.5, 0.8333, 0.3858], ["C", 0.5, 0.3333, 0.3858], ["C", 0.6667, 0.6667, 0.3858], ["C", 0.8333, 0.0, 0.3858], ["C", 0.6667, 0.1667, 0.3858], ["C", 0.8333, 0.5, 0.3858], ["C", 0.0, 0.8333, 0.3858], ["C", 0.0, 0.3333, 0.3858], ["H", 0.1667, 0.6667, 0.3611], ["H", 0.3333, 0.0, 0.3611], ["H", 0.1667, 0.1667, 0.3611], ["H", 0.3333, 0.5, 0.3611], ["H", 0.5, 0.8333, 0.3611], ["H", 0.5, 0.3333, 0.3611], ["H", 0.6667, 0.6667, 0.3611], ["H", 0.8333, 0.0, 0.3611], ["H", 0.6667, 0.1667, 0.3611], ["H", 0.8333, 0.5, 0.3611], ["H", 0.0, 0.8333, 0.3611], ["H", 0.0, 0.3333, 0.3611], ["Si", 0.9982, 0.4983, 0.008], ["Si", 0.1644, 0.8333, 0.9993], ["Si", 0.9991, 0.0014, 0.9983], ["Si", 0.1662, 0.3319, 0.9993], ["Si", 0.3347, 0.6665, 0.999], ["Si", 0.3277, 0.1671, 0.9997], ["Si", 0.4967, 0.4967, 0.0007], ["Si", 0.6637, 0.8288, 0.9996], ["Si", 0.4989, 0.9976, 0.0001], ["Si", 0.6619, 0.3285, 0.9995], ["Si", 0.8328, 0.6677, 0.0004], ["Si", 0.8277, 0.1626, 0.9989], ["C", 0.1663, 0.6658, 0.0141], ["C", 0.3326, 0.0002, 0.0139], ["C", 0.1638, 0.1665, 0.0151], ["C", 0.3306, 0.4994, 0.0142], ["C", 0.4989, 0.8321, 0.0146], ["C", 0.4977, 0.3307, 0.0145], ["C", 0.6651, 0.6647, 0.0151], ["C", 0.8304, 0.9978, 0.0135], ["C", 0.6641, 0.1644, 0.0148], ["C", 0.8304, 0.4979, 0.0143], ["C", 0.999, 0.8338, 0.0141], ["C", 0.9972, 0.33, 0.0139], ["Si", 0.1675, 0.6673, 0.0587], ["Si", 0.3333, 0.0007, 0.0577], ["Si", 0.1664, 0.1666, 0.0581], ["Si", 0.3332, 0.4999, 0.0578], ["Si", 0.5003, 0.8332, 0.058], ["Si", 0.4991, 0.3322, 0.058], ["Si", 0.6665, 0.667, 0.0582], ["Si", 0.8326, 0.9993, 0.0575], ["Si", 0.6656, 0.1656, 0.0581], ["Si", 0.8322, 0.4997, 0.0589], ["Si", 0.0, 0.8345, 0.0577], ["Si", 0.9996, 0.3318, 0.0586], ["C", 0.1667, 0.5, 0.0726], ["C", 0.3333, 0.8333, 0.0726], ["C", 0.1667, 1.0, 0.0726], ["C", 0.3333, 0.3333, 0.0726], ["C", 0.5, 0.6667, 0.0726], ["C", 0.5, 0.1667, 0.0726], ["C", 0.6667, 0.5, 0.0726], ["C", 0.8333, 0.8333, 0.0726], ["C", 0.6667, 1.0, 0.0726], ["C", 0.8333, 0.3333, 0.0726], ["C", 0.0, 0.6667, 0.0726], ["C", 0.0, 0.1667, 0.0726], ["Si", 0.1667, 0.5, 0.1163], ["Si", 0.3333, 0.8333, 0.1163], ["Si", 0.1667, 1.0, 0.1163], ["Si", 0.3333, 0.3333, 0.1163], ["Si", 0.5, 0.6667, 0.1163], ["Si", 0.5, 0.1667, 0.1163], ["Si", 0.6667, 0.5, 0.1163], ["Si", 0.8333, 0.8333, 0.1163], ["Si", 0.6667, 1.0, 0.1163], ["Si", 0.8333, 0.3333, 0.1163], ["Si", 0.0, 0.6667, 0.1163], ["Si", 0.0, 0.1667, 0.1163], ["C", 0.1667, 0.6667, 0.1309], ["C", 0.3333, 0.0, 0.1309], ["C", 0.1667, 0.1667, 0.1309], ["C", 0.3333, 0.5, 0.1309], ["C", 0.5, 0.8333, 0.1309], ["C", 0.5, 0.3333, 0.1309], ["C", 0.6667, 0.6667, 0.1309], ["C", 0.8333, 0.0, 0.1309], ["C", 0.6667, 0.1667, 0.1309], ["C", 0.8333, 0.5, 0.1309], ["C", 0.0, 0.8333, 0.1309], ["C", 0.0, 0.3333, 0.1309], ["Si", 0.1667, 0.6667, 0.1745], ["Si", 0.3333, 0.0, 0.1745], ["Si", 0.1667, 0.1667, 0.1745], ["Si", 0.3333, 0.5, 0.1745], ["Si", 0.5, 0.8333, 0.1745], ["Si", 0.5, 0.3333, 0.1745], ["Si", 0.6667, 0.6667, 0.1745], ["Si", 0.8333, 0.0, 0.1745], ["Si", 0.6667, 0.1667, 0.1745], ["Si", 0.8333, 0.5, 0.1745], ["Si", 0.0, 0.8333, 0.1745], ["Si", 0.0, 0.3333, 0.1745], ["C", 1.0, 0.5, 0.1889], ["C", 0.1667, 0.8333, 0.1889], ["C", 0.0, 0.0, 0.1889], ["C", 0.1667, 0.3333, 0.1889], ["C", 0.3333, 0.6667, 0.1889], ["C", 0.3333, 0.1667, 0.1889], ["C", 0.5, 0.5, 0.1889], ["C", 0.6667, 0.8333, 0.1889], ["C", 0.5, 1.0, 0.1889], ["C", 0.6667, 0.3333, 0.1889], ["C", 0.8333, 0.6667, 0.1889], ["C", 0.8333, 0.1667, 0.1889], ["Si", 1.0, 0.5, 0.2326], ["Si", 0.1667, 0.8333, 0.2326], ["Si", 0.0, 0.0, 0.2326], ["Si", 0.1667, 0.3333, 0.2326], ["Si", 0.3333, 0.6667, 0.2326], ["Si", 0.3333, 0.1667, 0.2326], ["Si", 0.5, 0.5, 0.2326], ["Si", 0.6667, 0.8333, 0.2326], ["Si", 0.5, 1.0, 0.2326], ["Si", 0.6667, 0.3333, 0.2326], ["Si", 0.8333, 0.6667, 0.2326], ["Si", 0.8333, 0.1667, 0.2326], ["C", 0.1667, 0.6667, 0.2472], ["C", 0.3333, 0.0, 0.2472], ["C", 0.1667, 0.1667, 0.2472], ["C", 0.3333, 0.5, 0.2472], ["C", 0.5, 0.8333, 0.2472], ["C", 0.5, 0.3333, 0.2472], ["C", 0.6667, 0.6667, 0.2472], ["C", 0.8333, 0.0, 0.2472], ["C", 0.6667, 0.1667, 0.2472], ["C", 0.8333, 0.5, 0.2472], ["C", 0.0, 0.8333, 0.2472], ["C", 0.0, 0.3333, 0.2472], ["H", 0.1667, 0.6667, 0.2719], ["H", 0.3333, 0.0, 0.2719], ["H", 0.1667, 0.1667, 0.2719], ["H", 0.3333, 0.5, 0.2719], ["H", 0.5, 0.8333, 0.2719], ["H", 0.5, 0.3333, 0.2719], ["H", 0.6667, 0.6667, 0.2719], ["H", 0.8333, 0.0, 0.2719], ["H", 0.6667, 0.1667, 0.2719], ["H", 0.8333, 0.5, 0.2719], ["H", 0.0, 0.8333, 0.2719], ["H", 0.0, 0.3333, 0.2719], ["O", 0.7024, 0.1974, 0.7238], ["Hf", 0.1405, 0.1785, 0.9307], ["O", 0.333, 0.6769, 0.672], ["O", 0.8933, 0.0704, 0.8167], ["O", 0.6485, 0.8083, 0.9613], ["O", 0.2243, 0.2252, 0.8263], ["O", 0.3908, 0.1399, 0.7874], ["O", 0.4899, 0.133, 0.9102], ["O", 0.3455, 0.6832, 0.9618], ["O", 0.9551, 0.1886, 0.758], ["O", 0.8236, 0.6575, 0.9632], ["O", 0.2575, 0.3228, 0.8982], ["Hf", 0.6861, 0.19, 0.932], ["O", 0.1851, 0.7155, 0.7358], ["O", 0.9765, 0.5593, 0.8418], ["O", 0.1577, 0.3243, 0.9622], ["O", 0.7009, 0.3887, 0.8417], ["O", 0.3542, 0.0275, 0.7234], ["Hf", 0.8194, 0.529, 0.8044], ["Hf", 0.0275, 0.4173, 0.819], ["O", 0.076, 0.9963, 0.7887], ["Sc", 0.313, 0.9999, 0.9384], ["O", 0.6433, 0.0817, 0.8458], ["Hf", 0.6723, 0.4928, 0.7], ["Sc", 0.3193, 0.8187, 0.7002], ["O", 0.6939, 0.6691, 0.7244], ["Hf", 0.7796, 0.0837, 0.7806], ["O", 0.7844, 0.66, 0.8373], ["O", 0.6571, 0.5124, 0.8975], ["Hf", 0.8743, 0.8634, 0.8118], ["Hf", 0.5926, 0.2088, 0.8148], ["O", 0.5181, 0.6715, 0.9068], ["Hf", 0.6636, 0.018, 0.6991], ["O", 0.1847, 0.344, 0.6703], ["O", 0.0162, 0.8703, 0.7234], ["O", 0.8701, 0.7099, 0.781], ["O", 0.824, 0.2759, 0.8058], ["O", 0.8379, 0.1829, 0.6723], ["O", 0.4333, 0.1491, 0.8474], ["O", 0.2097, 0.208, 0.7299], ["O", 0.2803, 0.8798, 0.8442], ["O", 0.0073, 0.5491, 0.7818], ["O", 0.5, 0.3525, 0.7247], ["Hf", 0.1908, 0.0373, 0.7022], ["O", 0.5027, 0.9953, 0.9612], ["O", 0.0054, 0.0153, 0.9614], ["Hf", 0.8333, 0.0886, 0.863], ["O", 0.3865, 0.5639, 0.7395], ["Hf", 0.9874, 0.8925, 0.8898], ["Sc", 0.8461, 0.8472, 0.6984], ["O", 0.1759, 0.0158, 0.91], ["O", 0.4997, 0.9918, 0.6707], ["O", 0.012, 0.0045, 0.6714], ["O", 0.3099, 0.1626, 0.9618], ["O", 0.0394, 0.9186, 0.8452], ["O", 0.0113, 0.2873, 0.8545], ["O", 0.8508, 0.5057, 0.7228], ["O", 0.7522, 0.8736, 0.8528], ["Hf", 0.2389, 0.0495, 0.8218], ["O", 0.4587, 0.5277, 0.8468], ["O", 0.8151, 0.3305, 0.9004], ["O", 0.6532, 0.3704, 0.7811], ["O", 0.0017, 0.6941, 0.892], ["O", 0.4999, 0.8612, 0.7257], ["O", 0.7931, 0.7802, 0.9057], ["Hf", 0.6339, 0.664, 0.8677], ["O", 0.3382, 0.8256, 0.9014], ["O", 0.7662, 0.9462, 0.7278], ["O", 0.6863, 0.8638, 0.6707], ["Hf", 0.589, 0.7532, 0.7456], ["O", 0.1735, 0.8327, 0.9625], ["Sc", 0.1889, 0.5469, 0.7552], ["Hf", 0.6607, 0.6269, 0.9366], ["O", 0.4986, 0.4942, 0.9636], ["O", 0.4966, 0.4946, 0.6733], ["Hf", 0.8168, 0.4916, 0.8785], ["Hf", 0.5142, 0.1887, 0.7475], ["Sc", 0.9932, 0.6944, 0.7456], ["O", 0.588, 0.0801, 0.7781], ["O", 0.325, 0.1795, 0.6706], ["Hf", 0.4936, 0.8121, 0.931], ["O", 0.6914, 0.8493, 0.7852], ["O", 0.8186, 0.1673, 0.9617], ["O", 0.1843, 0.8631, 0.6723], ["O", 0.9676, 0.0774, 0.8968], ["Hf", 0.9106, 0.3651, 0.7038], ["Hf", 0.1718, 0.7033, 0.8682], ["Hf", 0.4705, 0.0135, 0.8739], ["O", 0.8185, 0.6702, 0.6708], ["Hf", 0.2573, 0.3827, 0.8565], ["O", 0.6826, 0.3501, 0.6708], ["Hf", 0.3147, 0.3972, 0.7063], ["Sc", 0.1268, 0.2019, 0.7758], ["O", 0.665, 0.3223, 0.9622], ["O", 0.9958, 0.4985, 0.6696], ["O", 0.1773, 0.4155, 0.792], ["O", 0.2114, 0.5534, 0.8524], ["O", 0.1028, 0.4141, 0.7213], ["O", 0.641, 0.0024, 0.9034]]}, "structure_after_r2scan": {"lattice_angstrom": [[9.228, 5.328, 0.0], [-9.228, 5.328, 0.0], [0.0, 0.0, 43.292]], "sites_fractional": [["Si", 0.0026, 0.5045, 0.6321], ["Si", 0.1692, 0.8382, 0.6335], ["Si", 0.0036, 0.0038, 0.6331], ["Si", 0.1707, 0.3373, 0.6337], ["Si", 0.334, 0.6689, 0.6338], ["Si", 0.334, 0.172, 0.6334], ["Si", 0.5003, 0.5018, 0.6334], ["Si", 0.6688, 0.8385, 0.6324], ["Si", 0.4993, 0.9999, 0.6324], ["Si", 0.6712, 0.3368, 0.6325], ["Si", 0.8333, 0.669, 0.6324], ["Si", 0.8363, 0.1707, 0.6328], ["C", 0.1688, 0.6714, 0.6187], ["C", 0.335, 0.0048, 0.6189], ["C", 0.1678, 0.1698, 0.6185], ["C", 0.3356, 0.503, 0.6189], ["C", 0.5011, 0.8349, 0.6182], ["C", 0.5025, 0.3361, 0.6191], ["C", 0.6663, 0.6693, 0.6189], ["C", 0.837, 0.0043, 0.6187], ["C", 0.6679, 0.1681, 0.6188], ["C", 0.8352, 0.5038, 0.6179], ["C", 0.0013, 0.8356, 0.619], ["C", 0.0029, 0.3361, 0.6189], ["Si", 0.167, 0.6677, 0.5751], ["Si", 0.3335, 0.0009, 0.5751], ["Si", 0.1666, 0.1671, 0.575], ["Si", 0.3338, 0.5006, 0.5752], ["Si", 0.4999, 0.8331, 0.5749], ["Si", 0.5002, 0.3335, 0.5751], ["Si", 0.6659, 0.6668, 0.575], ["Si", 0.8343, 0.0011, 0.5749], ["Si", 0.6667, 0.1667, 0.575], ["Si", 0.8336, 0.5008, 0.5747], ["Si", 0.0003, 0.8334, 0.5751], ["Si", 0.0006, 0.3334, 0.5751], ["C", 0.1667, 0.5, 0.5604], ["C", 0.3333, 0.8333, 0.5604], ["C", 0.1667, 1.0, 0.5604], ["C", 0.3333, 0.3333, 0.5604], ["C", 0.5, 0.6667, 0.5604], ["C", 0.5, 0.1667, 0.5604], ["C", 0.6667, 0.5, 0.5604], ["C", 0.8333, 0.8333, 0.5604], ["C", 0.6667, 1.0, 0.5604], ["C", 0.8333, 0.3333, 0.5604], ["C", 0.0, 0.6667, 0.5604], ["C", 0.0, 0.1667, 0.5604], ["Si", 0.1667, 0.5, 0.5167], ["Si", 0.3333, 0.8333, 0.5167], ["Si", 0.1667, 1.0, 0.5167], ["Si", 0.3333, 0.3333, 0.5167], ["Si", 0.5, 0.6667, 0.5167], ["Si", 0.5, 0.1667, 0.5167], ["Si", 0.6667, 0.5, 0.5167], ["Si", 0.8333, 0.8333, 0.5167], ["Si", 0.6667, 1.0, 0.5167], ["Si", 0.8333, 0.3333, 0.5167], ["Si", 0.0, 0.6667, 0.5167], ["Si", 0.0, 0.1667, 0.5167], ["C", 0.1667, 0.6667, 0.5021], ["C", 0.3333, 0.0, 0.5021], ["C", 0.1667, 0.1667, 0.5021], ["C", 0.3333, 0.5, 0.5021], ["C", 0.5, 0.8333, 0.5021], ["C", 0.5, 0.3333, 0.5021], ["C", 0.6667, 0.6667, 0.5021], ["C", 0.8333, 0.0, 0.5021], ["C", 0.6667, 0.1667, 0.5021], ["C", 0.8333, 0.5, 0.5021], ["C", 0.0, 0.8333, 0.5021], ["C", 0.0, 0.3333, 0.5021], ["Si", 0.1667, 0.6667, 0.4585], ["Si", 0.3333, 0.0, 0.4585], ["Si", 0.1667, 0.1667, 0.4585], ["Si", 0.3333, 0.5, 0.4585], ["Si", 0.5, 0.8333, 0.4585], ["Si", 0.5, 0.3333, 0.4585], ["Si", 0.6667, 0.6667, 0.4585], ["Si", 0.8333, 0.0, 0.4585], ["Si", 0.6667, 0.1667, 0.4585], ["Si", 0.8333, 0.5, 0.4585], ["Si", 0.0, 0.8333, 0.4585], ["Si", 0.0, 0.3333, 0.4585], ["C", 1.0, 0.5, 0.4441], ["C", 0.1667, 0.8333, 0.4441], ["C", 0.0, 0.0, 0.4441], ["C", 0.1667, 0.3333, 0.4441], ["C", 0.3333, 0.6667, 0.4441], ["C", 0.3333, 0.1667, 0.4441], ["C", 0.5, 0.5, 0.4441], ["C", 0.6667, 0.8333, 0.4441], ["C", 0.5, 1.0, 0.4441], ["C", 0.6667, 0.3333, 0.4441], ["C", 0.8333, 0.6667, 0.4441], ["C", 0.8333, 0.1667, 0.4441], ["Si", 1.0, 0.5, 0.4004], ["Si", 0.1667, 0.8333, 0.4004], ["Si", 0.0, 0.0, 0.4004], ["Si", 0.1667, 0.3333, 0.4004], ["Si", 0.3333, 0.6667, 0.4004], ["Si", 0.3333, 0.1667, 0.4004], ["Si", 0.5, 0.5, 0.4004], ["Si", 0.6667, 0.8333, 0.4004], ["Si", 0.5, 1.0, 0.4004], ["Si", 0.6667, 0.3333, 0.4004], ["Si", 0.8333, 0.6667, 0.4004], ["Si", 0.8333, 0.1667, 0.4004], ["C", 0.1667, 0.6667, 0.3858], ["C", 0.3333, 0.0, 0.3858], ["C", 0.1667, 0.1667, 0.3858], ["C", 0.3333, 0.5, 0.3858], ["C", 0.5, 0.8333, 0.3858], ["C", 0.5, 0.3333, 0.3858], ["C", 0.6667, 0.6667, 0.3858], ["C", 0.8333, 0.0, 0.3858], ["C", 0.6667, 0.1667, 0.3858], ["C", 0.8333, 0.5, 0.3858], ["C", 0.0, 0.8333, 0.3858], ["C", 0.0, 0.3333, 0.3858], ["H", 0.1667, 0.6667, 0.3611], ["H", 0.3333, 0.0, 0.3611], ["H", 0.1667, 0.1667, 0.3611], ["H", 0.3333, 0.5, 0.3611], ["H", 0.5, 0.8333, 0.3611], ["H", 0.5, 0.3333, 0.3611], ["H", 0.6667, 0.6667, 0.3611], ["H", 0.8333, 0.0, 0.3611], ["H", 0.6667, 0.1667, 0.3611], ["H", 0.8333, 0.5, 0.3611], ["H", 0.0, 0.8333, 0.3611], ["H", 0.0, 0.3333, 0.3611], ["Si", 0.998, 0.4965, 0.0076], ["Si", 0.1631, 0.8299, 0.9993], ["Si", 0.9982, 0.9978, 0.9984], ["Si", 0.1652, 0.3291, 0.9989], ["Si", 0.3336, 0.6636, 0.999], ["Si", 0.3274, 0.165, 0.9998], ["Si", 0.4958, 0.4941, 0.0005], ["Si", 0.6639, 0.8258, 0.9995], ["Si", 0.4993, 0.995, 0.0001], ["Si", 0.6617, 0.3261, 0.9993], ["Si", 0.8326, 0.6646, 0.0005], ["Si", 0.8279, 0.1606, 0.9989], ["C", 0.166, 0.6638, 0.0142], ["C", 0.3323, 0.9979, 0.0136], ["C", 0.1632, 0.1641, 0.0149], ["C", 0.3298, 0.4967, 0.0141], ["C", 0.499, 0.8296, 0.0144], ["C", 0.4974, 0.3286, 0.0143], ["C", 0.6648, 0.6621, 0.015], ["C", 0.8303, 0.9956, 0.0133], ["C", 0.6641, 0.1624, 0.0146], ["C", 0.8299, 0.4953, 0.0143], ["C", 0.9984, 0.8312, 0.0141], ["C", 0.9971, 0.3285, 0.0137], ["Si", 0.1672, 0.6667, 0.0587], ["Si", 0.3333, 0.0003, 0.0576], ["Si", 0.1664, 0.1663, 0.0579], ["Si", 0.3329, 0.4993, 0.0577], ["Si", 0.5004, 0.8327, 0.0579], ["Si", 0.4991, 0.3318, 0.0579], ["Si", 0.6664, 0.6666, 0.0581], ["Si", 0.8323, 0.9987, 0.0574], ["Si", 0.6655, 0.1652, 0.058], ["Si", 0.8321, 0.4991, 0.0588], ["Si", 0.9998, 0.8339, 0.0577], ["Si", 0.9995, 0.3318, 0.0585], ["C", 0.1667, 0.5, 0.0726], ["C", 0.3333, 0.8333, 0.0726], ["C", 0.1667, 1.0, 0.0726], ["C", 0.3333, 0.3333, 0.0726], ["C", 0.5, 0.6667, 0.0726], ["C", 0.5, 0.1667, 0.0726], ["C", 0.6667, 0.5, 0.0726], ["C", 0.8333, 0.8333, 0.0726], ["C", 0.6667, 1.0, 0.0726], ["C", 0.8333, 0.3333, 0.0726], ["C", 0.0, 0.6667, 0.0726], ["C", 0.0, 0.1667, 0.0726], ["Si", 0.1667, 0.5, 0.1163], ["Si", 0.3333, 0.8333, 0.1163], ["Si", 0.1667, 1.0, 0.1163], ["Si", 0.3333, 0.3333, 0.1163], ["Si", 0.5, 0.6667, 0.1163], ["Si", 0.5, 0.1667, 0.1163], ["Si", 0.6667, 0.5, 0.1163], ["Si", 0.8333, 0.8333, 0.1163], ["Si", 0.6667, 1.0, 0.1163], ["Si", 0.8333, 0.3333, 0.1163], ["Si", 0.0, 0.6667, 0.1163], ["Si", 0.0, 0.1667, 0.1163], ["C", 0.1667, 0.6667, 0.1309], ["C", 0.3333, 0.0, 0.1309], ["C", 0.1667, 0.1667, 0.1309], ["C", 0.3333, 0.5, 0.1309], ["C", 0.5, 0.8333, 0.1309], ["C", 0.5, 0.3333, 0.1309], ["C", 0.6667, 0.6667, 0.1309], ["C", 0.8333, 0.0, 0.1309], ["C", 0.6667, 0.1667, 0.1309], ["C", 0.8333, 0.5, 0.1309], ["C", 0.0, 0.8333, 0.1309], ["C", 0.0, 0.3333, 0.1309], ["Si", 0.1667, 0.6667, 0.1745], ["Si", 0.3333, 0.0, 0.1745], ["Si", 0.1667, 0.1667, 0.1745], ["Si", 0.3333, 0.5, 0.1745], ["Si", 0.5, 0.8333, 0.1745], ["Si", 0.5, 0.3333, 0.1745], ["Si", 0.6667, 0.6667, 0.1745], ["Si", 0.8333, 0.0, 0.1745], ["Si", 0.6667, 0.1667, 0.1745], ["Si", 0.8333, 0.5, 0.1745], ["Si", 0.0, 0.8333, 0.1745], ["Si", 0.0, 0.3333, 0.1745], ["C", 1.0, 0.5, 0.1889], ["C", 0.1667, 0.8333, 0.1889], ["C", 0.0, 0.0, 0.1889], ["C", 0.1667, 0.3333, 0.1889], ["C", 0.3333, 0.6667, 0.1889], ["C", 0.3333, 0.1667, 0.1889], ["C", 0.5, 0.5, 0.1889], ["C", 0.6667, 0.8333, 0.1889], ["C", 0.5, 1.0, 0.1889], ["C", 0.6667, 0.3333, 0.1889], ["C", 0.8333, 0.6667, 0.1889], ["C", 0.8333, 0.1667, 0.1889], ["Si", 1.0, 0.5, 0.2326], ["Si", 0.1667, 0.8333, 0.2326], ["Si", 0.0, 0.0, 0.2326], ["Si", 0.1667, 0.3333, 0.2326], ["Si", 0.3333, 0.6667, 0.2326], ["Si", 0.3333, 0.1667, 0.2326], ["Si", 0.5, 0.5, 0.2326], ["Si", 0.6667, 0.8333, 0.2326], ["Si", 0.5, 1.0, 0.2326], ["Si", 0.6667, 0.3333, 0.2326], ["Si", 0.8333, 0.6667, 0.2326], ["Si", 0.8333, 0.1667, 0.2326], ["C", 0.1667, 0.6667, 0.2472], ["C", 0.3333, 0.0, 0.2472], ["C", 0.1667, 0.1667, 0.2472], ["C", 0.3333, 0.5, 0.2472], ["C", 0.5, 0.8333, 0.2472], ["C", 0.5, 0.3333, 0.2472], ["C", 0.6667, 0.6667, 0.2472], ["C", 0.8333, 0.0, 0.2472], ["C", 0.6667, 0.1667, 0.2472], ["C", 0.8333, 0.5, 0.2472], ["C", 0.0, 0.8333, 0.2472], ["C", 0.0, 0.3333, 0.2472], ["H", 0.1667, 0.6667, 0.2719], ["H", 0.3333, 0.0, 0.2719], ["H", 0.1667, 0.1667, 0.2719], ["H", 0.3333, 0.5, 0.2719], ["H", 0.5, 0.8333, 0.2719], ["H", 0.5, 0.3333, 0.2719], ["H", 0.6667, 0.6667, 0.2719], ["H", 0.8333, 0.0, 0.2719], ["H", 0.6667, 0.1667, 0.2719], ["H", 0.8333, 0.5, 0.2719], ["H", 0.0, 0.8333, 0.2719], ["H", 0.0, 0.3333, 0.2719], ["O", 0.6905, 0.1872, 0.7225], ["Hf", 0.1388, 0.1692, 0.931], ["O", 0.3312, 0.6733, 0.6709], ["O", 0.8876, 0.0472, 0.8178], ["O", 0.6495, 0.8026, 0.9613], ["O", 0.2221, 0.205, 0.8261], ["O", 0.3853, 0.1171, 0.7875], ["O", 0.4885, 0.1205, 0.9098], ["O", 0.3433, 0.6778, 0.9618], ["O", 0.9549, 0.1516, 0.7593], ["O", 0.8242, 0.6516, 0.9632], ["O", 0.2543, 0.3098, 0.8978], ["Hf", 0.6852, 0.1833, 0.9322], ["O", 0.1789, 0.6975, 0.7353], ["O", 0.9741, 0.5435, 0.8418], ["O", 0.1541, 0.3172, 0.9617], ["O", 0.6977, 0.3684, 0.8412], ["O", 0.3491, 0.0138, 0.7228], ["Hf", 0.8141, 0.5091, 0.8041], ["Hf", 0.0228, 0.4, 0.8191], ["O", 0.0723, 0.9697, 0.7896], ["Sc", 0.3158, 0.9959, 0.9394], ["O", 0.6391, 0.0623, 0.8454], ["Hf", 0.6736, 0.4917, 0.6994], ["Sc", 0.3114, 0.8053, 0.6998], ["O", 0.6845, 0.6618, 0.7233], ["Hf", 0.7774, 0.0612, 0.7811], ["O", 0.7795, 0.6391, 0.8384], ["O", 0.6539, 0.4987, 0.8976], ["Hf", 0.8683, 0.8417, 0.8128], ["Hf", 0.5884, 0.1882, 0.8144], ["O", 0.5176, 0.6611, 0.9071], ["Hf", 0.6566, 0.0069, 0.6989], ["O", 0.1874, 0.3438, 0.6712], ["O", 0.011, 0.8578, 0.7231], ["O", 0.859, 0.6892, 0.7814], ["O", 0.8222, 0.2574, 0.8049], ["O", 0.8294, 0.173, 0.6716], ["O", 0.4291, 0.1282, 0.8471], ["O", 0.2106, 0.1934, 0.7301], ["O", 0.2727, 0.8583, 0.8443], ["O", 0.0024, 0.535, 0.7822], ["O", 0.5016, 0.3416, 0.7232], ["Hf", 0.1855, 0.0236, 0.7021], ["O", 0.5041, 0.991, 0.9611], ["O", 0.0038, 0.0064, 0.9613], ["Hf", 0.8282, 0.0666, 0.8637], ["O", 0.3753, 0.5417, 0.7367], ["Hf", 0.9893, 0.8757, 0.8915], ["Sc", 0.842, 0.8425, 0.6988], ["O", 0.1787, 0.0073, 0.9105], ["O", 0.4967, 0.9864, 0.6704], ["O", 0.0087, 0.998, 0.6714], ["O", 0.3105, 0.1592, 0.9617], ["O", 0.0328, 0.9019, 0.8468], ["O", 0.0065, 0.2665, 0.8539], ["O", 0.8451, 0.505, 0.7228], ["O", 0.7369, 0.8514, 0.8525], ["Hf", 0.2333, 0.0265, 0.8223], ["O", 0.4526, 0.5099, 0.846], ["O", 0.8133, 0.322, 0.9004], ["O", 0.6473, 0.3508, 0.7807], ["O", 0.0006, 0.6784, 0.8922], ["O", 0.4912, 0.8454, 0.7246], ["O", 0.7918, 0.7664, 0.9054], ["Hf", 0.6255, 0.6447, 0.8678], ["O", 0.3386, 0.8089, 0.9009], ["O", 0.7549, 0.9338, 0.7285], ["O", 0.6848, 0.8591, 0.6703], ["Hf", 0.577, 0.738, 0.7454], ["O", 0.1716, 0.8274, 0.9625], ["Sc", 0.1739, 0.5217, 0.7538], ["Hf", 0.6605, 0.6155, 0.9366], ["O", 0.4958, 0.4895, 0.9634], ["O", 0.5008, 0.491, 0.6721], ["Hf", 0.813, 0.4795, 0.8777], ["Hf", 0.5101, 0.1737, 0.7473], ["Sc", 0.993, 0.6859, 0.7466], ["O", 0.5877, 0.0643, 0.7767], ["O", 0.3226, 0.1792, 0.6714], ["Hf", 0.4947, 0.8025, 0.9314], ["O", 0.6846, 0.8279, 0.7851], ["O", 0.8193, 0.1635, 0.9615], ["O", 0.1816, 0.857, 0.6716], ["O", 0.9657, 0.0603, 0.8969], ["Hf", 0.8898, 0.358, 0.7015], ["Hf", 0.17, 0.684, 0.869], ["Hf", 0.4684, 0.9977, 0.8741], ["O", 0.8178, 0.6681, 0.6705], ["Hf", 0.2507, 0.3627, 0.856], ["O", 0.6883, 0.3494, 0.6704], ["Hf", 0.3269, 0.3769, 0.7047], ["Sc", 0.1302, 0.182, 0.7765], ["O", 0.6636, 0.3177, 0.9618], ["O", 0.9977, 0.4996, 0.6693], ["O", 0.168, 0.3939, 0.7915], ["O", 0.208, 0.5351, 0.852], ["O", 0.0569, 0.3848, 0.7239], ["O", 0.6416, 0.9932, 0.9037]]}, "definitions": "The barrier for holes is the channel's valence edge less the insulator's, and that for electrons is the insulator's conduction edge less the channel's. By our own rule, the glass's valence edge passes over one filled level for every 20 anions, which in oxides usually puts it 0.2 to 0.7 eV under the highest, and with nitrogen can put it further. Its conduction edge passes over up to as many empty levels that are spread over fewer than ten atoms.", "run_times": ["r²SCAN and HSE06 on the channel's crystal (8 atoms): 8 s on 16 vCPUs (Intel Xeon).", "melt, quench and vibrations of the glass with PET-MAD, 6 runs (87 atoms): 2,039 to 2,196 s each on 4 vCPUs (AMD EPYC).", "r²SCAN relaxation of the glass in the DFT code, 6 runs (87 atoms): 123 to 295 s each on 16 vCPUs (AMD EPYC, Intel Xeon).", "levels of the glass in the DFT code, once with HSE06 and twice with dielectric-dependent PBE0, 6 runs (87 atoms): 292 to 955 s each on 16 vCPUs (AMD EPYC, Intel Xeon).", "melt and quench of the insulator on the channel with PET-MAD, 10 runs (267 atoms): 699 to 1,889 s each on 16 vCPUs (AMD EPYC, Intel Xeon).", "r²SCAN relaxation of the stack in the DFT code, 10 runs (363 atoms): 223 to 394 s each on 16 vCPUs (AMD EPYC, Intel Xeon)."]}